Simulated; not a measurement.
{"formula": "ErPdSb", "space_group": "F-43m", "property": "the elastic constants, and the bulk, shear and Young's moduli, in HSE06+D3", "method": {"name": "small strains in HSE06, starting from the crystal as relaxed in HSE06+D3", "program": "dft", "run_in": "HSE06+D3", "as_run": ["The DFT code strained the relaxed crystal in HSE06+D3. Its stresses are corrected for a coarse k-mesh by runs of r²SCAN+rVV10."], "in_general": "The crystal is relaxed in HSE06, with D3 dispersion if its ground state is in HSE06+D3 or has layers, chains or molecules, and strained slightly along each independent direction, in its magnetic order. Each cell's atoms are relaxed on a coarse k-mesh, and r²SCAN's change of stress on a fine one corrects for that, except in magnetic, correlated or nearly gapless insulators. The moduli are Hill's means at 0 K. The DFT code relaxes the crystal and each strained cell's atoms, and gives the stresses. Our own scripts combine them and fit the constants.", "caveats": ["Those differ slightly, which adds to the error of any difference between the runs, and can by itself fail a check.", "Our PAW files hold the 4f electrons of Er in the core, as those of a trivalent ion, so its 4f moments and levels are left out unless a method treats that shell by name."]}, "notes": ["The DFT code strained the relaxed crystal in HSE06+D3. Its stresses are corrected for a coarse k-mesh by runs of r²SCAN+rVV10."], "values": {"bulk_modulus_in_HSE06+D3_in_GPa": 113, "shear_modulus_in_HSE06+D3_in_GPa": 58, "Young's_modulus_in_HSE06+D3_in_GPa": 149}, "structure": {"cell": {"a": 6.404}, "sites": [["Er", "4a", 0, 0, 0], ["Pd", "4c", 0.25, 0.25, 0.25], ["Sb", "4b", 0.5, 0.5, 0.5]], "relaxed_in": "HSE06+D3", "starting_structure": "a calculated one from the Materials Project"}, "notes_on_the_results": {"notes": ["Elastic constants in GPa (atoms relaxed under strains of about 1%): C₁₁ = 182, C₁₂ = 78.6, C₄₄ = 62.8.", "A polycrystal, by Hill's mean: bulk modulus 113 GPa, shear modulus 58.0 GPa, Young's modulus 149 GPa, Poisson's ratio 0.28.", "Held at the hybrid's lattice and not its own, and with its atoms relaxed, r²SCAN+rVV10 gives a bulk modulus of 125 GPa and a shear modulus of 57.2 GPa."]}, "run_times": {"this_calculation": ["r²SCAN+rVV10 relaxation in a fixed cell for the elastic constants, 3 runs (3 atoms, 16×16×16 k-mesh): from 12 s (1 step) to 61 s (3 steps) on 16 vCPUs, summing to 2.2 min.", "HSE06+D3 relaxation in a fixed cell for the elastic constants, 2 runs (3 atoms, 5×5×5 k-mesh): 23 s (2 steps) and 44 s (3 steps) on 16 vCPUs.", "r²SCAN+rVV10 single point for the elastic constants, 2 runs (3 atoms, 5×5×5 k-mesh): 6 to 7 s each on 4 vCPUs (Intel Xeon).", "r²SCAN+rVV10 single point for the elastic constants, 2 runs (3 atoms, 16×16×16 k-mesh): 92 to 93 s each on 4 vCPUs (Intel Xeon).", "Together these used 66 vCPU-minutes."]}}